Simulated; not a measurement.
{"formula": "Ni2IrPd", "space_group": "Pmmm", "property": "altermagnetism and spin splitting", "method": {"name": "r²SCAN", "program": "dft", "known_error": "Its classing of a given order agreed with a second analysis for all 137 antiferromagnets in our tests, so it is as sure as the calculated order and structure."}, "notes": ["The values leave out spin–orbit coupling.", "The remaining notes are on the crystal's structure and ground state.", "r²SCAN can give a metal moments that are too large, or that the real one lacks, and can choose the wrong order."], "structure": {"cell": {"a": 2.668, "b": 3.525, "c": 5.39}, "sites": [["Ni", "2q", 0, 0, 0.2373], ["Ir", "1f", 0.5, 0.5, 0], ["Pd", "1h", 0.5, 0.5, 0.5]], "relaxed_in": "r²SCAN", "starting_structure": "a calculated one from the Alexandria database"}, "values": {"is_altermagnet": false, "largest_spin_moment_within_a_sphere_μB": 0.75}, "ground_state": {"method": "r²SCAN", "program": "dft", "energy_above_hull_meV_per_atom": 72, "magnetic_order": "antiferromagnetic"}, "notes_on_the_results": {"notes": ["In the calculated order, spins are opposed in all of the Ni–Ni pairs at 2.56 Å and in all at 2.67 Å. The real crystal's pattern can be another.", "It isn't an altermagnet, since a translation takes one spin's atoms to the other's, which makes the two spins' bands the same at every k-point. None of the orders that were searched is one."]}}